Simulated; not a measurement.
{"formula": "InTaO4", "space_group": "P2/c", "property": "relaxed structure and ground state", "method": {"name": "MS2", "program": "VASP 6.6.1", "in_general": "The crystal is relaxed with density functional theory in VASP, a plane-wave PAW code, using MS2, a meta-GGA functional, with spin. DFT starts from a learned potential's guess (PET-MAD or PET-OMat) where that lies near the starting structure, and from the starting structure too where the guess goes far. A few collinear magnetic orders are tried wherever a moment survives, and the relaxation keeps the starting symmetry unless such an order lowers it. All this is at 0 K, for perfectly ordered crystals, without zero-point energy, spin–orbit coupling, a Hubbard U or long-range dispersion forces. VASP gives the energies, forces and stresses, and our own optimiser moves the atoms and the cell, with the stress corrected for the finite cutoff. In our tests, runs on one structure settled in states up to 0.17 eV per atom apart, and volumes were up to 8% too small."}, "values": {"volume_Å3_per_atom": 12.07, "density_g_per_cm3": 8.25, "formation_energy_eV_per_atom": -2.374, "band_gap_eV": 3.88, "least_direct_gap_eV": 4.07, "magnetic_order": "none"}, "structure": {"cell": {"a": 4.838, "b": 5.804, "c": 5.16, "beta": 91.33}, "sites": [["In", "2e", 0, 0.1769, 0.25], ["Ta", "2f", 0.5, 0.6724, 0.25], ["O", "4g", 0.2408, 0.1198, 0.5995], ["O", "4g", 0.2854, 0.398, 0.0632]], "relaxed_in": "MS2", "starting_structure": "a measured one from the Crystallography Open Database", "before_relaxation": {"space_group": "P2/c", "cell": {"a": 4.83, "b": 5.775, "c": 5.157, "beta": 91.43}, "sites": [["In", "2e", 0, 0.1784, 0.25], ["Ta", "2f", 0.5, 0.674, 0.25], ["O", "4g", 0.2398, 0.1191, 0.5986], ["O", "4g", 0.2848, 0.397, 0.0632]]}}, "measured": ["Measured at an unlisted temperature: a = 4.830 Å, b = 5.775 Å, c = 5.157 Å and β = 91.43° (Malingowski et al., Inorganic Chemistry, 2012; COD 4329321). The relaxed volume is 0.7% larger. In the measured cell, the relaxed fractional coordinates put every atom within 0.01 Å of its measured place."], "notes_on_the_results": {"notes": ["Relaxed InTaO₄: space group P2/c, 12 atoms in the primitive cell, 12.07 Å³ per atom, 8.25 g/cm³", "Neighbours: In has 6 O (2 at 2.13, 2 at 2.15 and 2 at 2.23 Å) [InO₆ octahedron, angles 79 to 106°]. Ta has 6 O (2 at 1.89, 2 at 1.98 and 2 at 2.12 Å) [TaO₆ octahedron, uneven bonds, angles 75 to 101°]. O1 has 1 Ta at 1.89 Å and 2 In at 2.15 and 2.23 Å. O2 has 2 Ta at 1.98 and 2.12 Å and 1 In at 2.13 Å. The shortest Ta–Ta distance is 3.27 Å, In–In 3.30 Å and In–Ta 3.60 Å.", "Formation energy: −2.374 eV per atom, from tetragonal In (space group I4/mmm), bcc Ta (space group Im-3m) and O₂ molecules.", "Magnetism: no moments survive from a start with parallel spins.", "Band gap (MS2): 3.88 eV, indirect, from a point near k = (0.33, 0, −0.26) to a point near k = (0.13, 0, 0.45). The least direct gap is 4.07 eV, at a point near k = (0.08, 0, 0.39). Here k is in the reciprocal axes of the conventional cell."]}, "run_times": {"this_calculation": ["VASP, MS2 single point, 2 runs (12 atoms): 4.2 min (36 k-points, spin-polarised, light settings) and 8.3 min (150 k-points) on 4 vCPUs (AMD EPYC).", "The learned potential PET-OMat, finite-difference Hessian to precondition DFT's relaxation (12 atoms): 8 s on 4 vCPUs (Intel Xeon).", "VASP, MS2 relaxation (12 atoms, 36 k-points, 3 steps): 6.2 min on 16 vCPUs (AMD EPYC).", "VASP, MS2 single point with band energies (12 atoms, 72 k-points, bands at 190 k-points): 7.9 min on 16 vCPUs (AMD EPYC).", "Together these used 4.6 vCPU-hours."]}}